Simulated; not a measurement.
{"material": "VCoSi on BeTe(001)", "family": "metallic compounds on III–V and II–VI semiconductors", "design": {"semiconductor": "BeTe", "face": "(001)", "contact": "VCoSi"}, "name": "VCoSi on BeTe(001)", "semiconductor": "BeTe", "semiconductor_face": "(001)", "contact": "VCoSi", "contact_structure": "relaxed from COD 8102916", "contact_space_group": "Pnma", "spin": "none, so any magnetic order is left out", "terminating_element": null, "segregated_element": null, "method": "Periodic cells of alternating semiconductor and contact, each with two interfaces and its own orientation of the contact, which takes the strain. The learned potential PET-MAD chose each cell's endings and arrangement. Our DFT code then relaxed all but the semiconductor's middle in r²SCAN (PAW, 480 eV). A barrier joins r²SCAN's Fermi level to the bulk's HSE06 band edges through the electrostatic potential in that middle, with spin–orbit coupling in the valence edge. It and the interface energy are means of the cell's two interfaces. The interface energy is against the bulk semiconductor and the strained contact, whose strain energy is the learned potential's, at the chemical potentials given, which are in the middle of any range that is left free, and against the pure element for any added atoms. That with no reservoir has each cell at the potentials that favour it least, of those that the two crystals allow. A relaxation has settled once its forces are under 0.12 eV/Å and the next step promises under 0.03 eV, or once they are under 0.35 eV/Å and two steps have gained under 0.03 eV.", "check_against_measurements": {"summary": "This method failed its comparison with measurements on such contacts. Against 47 published barriers of cleanly laid contacts on III–V crystals, nearly all pure metals and two on an antimony-covered face, it was 0.30 eV off (root mean square), and 0.19 eV too low on average. The difference between two contacts on one crystal was 0.22 eV off, which is worse than the 0.17 eV of predicting none, though the difference between two semiconductors under one metal did beat that. These compounds, the ordered alloys and interface energies are unchecked. So these values are this method's, and aren't known to be a real contact's.", "properties": {}}, "notes": ["with one cell, the barrier is that of the arrangement found, and another search could give a different one", "every interface is clean and at 0 K; the search lets the outer 3 to 4 Å of each crystal mix, which for a reactive metal can take up most or all of the contact, as that may be only 11 Å thick", "the search is short and can miss the lowest arrangement, and the barriers have no image lowering or band bending", "the k-mesh is shifted to leave out the zone's centre, so states at a band's very edge aren't sampled; a negative barrier means that the Fermi level lies in the band, and its size is rough", "VASP supplied the band edges' small steps from the k-mesh to the true extrema, and the spin–orbit shift", "the comparison with measurements above has no II–VI crystal; in a separate one, electron barriers on ZnS, ZnTe and CdTe were nearly 0.4 eV too low"], "caution": "Some of these results are doubtful; see the notes after them.", "electron_barrier_eV": 2.21, "hole_barrier_eV": 0.19, "hse06_band_gap_eV": 2.41, "interface_energy_J_per_m2": 1.79, "interface_energy_with_no_reservoir_J_per_m2": 2.29, "values_are": "means over the cells", "cells_without_a_result": 0, "barrier_standard_error_eV": 0.14, "barrier_standard_error_is": "from the 0.14 eV by which such a contact's cells usually scatter", "chemical_potentials_against_the_elements_eV": {"Be": -0.47, "Te": -0.47, "V": -0.55, "Co": -0.55, "Si": -0.55}, "cells": [{"contact_face": "(011)", "contact_strains_percent": [5.0, 1.3], "area_angstrom2": 96.1, "formula": "Be49Co32Si32Te55V35", "electron_barrier_eV": 2.21, "hole_barrier_eV": 0.19, "interface_energy_J_per_m2": 1.79, "k_mesh": [4, 2, 1], "largest_force_eV_per_angstrom": 0.054, "relaxation_settled": true, "thickest_mixed_layer_angstrom": 0.6, "contact_atoms": 99, "contact_atoms_over_3.6_angstrom_from_the_semiconductors": 63, "structure_from_the_learned_potential": {"lattice_angstrom": [[8.005, 0.0, 0.0], [0.0, 12.007, 0.0], [0.734, 3.881, 38.473]], "species": ["V", "V", "V", "V", "Co", "Co", "Co", "Co", "Si", "Si", "Si", "Si", "Si", "Co", "Si", "Co", "Co", "Si", "Si", "Co", "V", "V", "V", "V", "V", "V", "V", "V", "Be", "Be", "Te", "Te", "Te", "Te", "Te", "Te", "Te", "Be", "Be", "Be", "Be", "Te", "Te", "Te", "Te", "Te", "Te", "Be", "Be", "Be", "Be", "Be", "Be", "Te", "Te", "Te", "Te", "Te", "Te", "Be", "Be", "Be", "Be", "Be", "Be", "Te", "Te", "Te", "Te", "Te", "Te", "Be", "Be", "Be", "Be", "Be", "Be", "Te", "Te", "Te", "Te", "Te", "Te", "Be", "Be", "Be", "Be", "Be", "Be", "Te", "Te", "Te", "Te", "Te", "Te", "Be", "Be", "Be", "Be", "Be", "Be", "Te", "Te", "Te", "Te", "Te", "Te", "Be", "Be", "Be", "Be", "Be", "Be", "Te", "Te", "Te", "Te", "Te", "Te", "Be", "Be", "Be", "Be", "Be", "Te", "Te", "Te", "Te", "Te", "Te", "Be", "V", "V", "V", "Co", "Co", "Be", "Co", "Co", "Si", "Si", "Si", "Si", "Si", "Si", "Si", "Si", "Co", "Co", "Co", "Co", "V", "V", "V", "V", "V", "V", "V", "V", "Co", "Co", "Co", "Co", "Si", "Si", "Si", "Si", "Si", "Si", "Si", "Si", "Co", "Co", "Co", "Co", "V", "V", "V", "V", "V", "V", "V", "V", "Co", "Co", "Co", "Co", "Si", "Si", "Si", "Si", "Si", "Si", "Si", "Si", "Co", "Co", "Co", "Co", "V", "V", "V", "V"], "cartesian_positions_angstrom": [[6.052, 2.096, -16.424], [2.069, 11.388, -16.347], [6.061, 8.156, -16.319], [2.025, 5.405, -16.342], [0.542, 9.145, -15.592], [0.582, 3.111, -15.636], [4.517, 4.402, -15.61], [4.544, 10.409, -15.551], [4.184, 0.652, -15.562], [0.193, 0.849, -15.555], [4.216, 6.648, -15.538], [0.131, 6.912, -15.512], [6.578, 3.878, -14.822], [2.182, 7.401, -14.588], [2.53, 3.593, -14.586], [6.21, 0.145, -14.598], [2.213, 1.375, -14.588], [6.551, 9.915, -14.541], [2.497, 9.645, -14.527], [6.207, 6.095, -14.466], [0.623, 5.089, -14.062], [4.713, 2.433, -13.995], [4.662, 8.384, -13.919], [0.616, 11.168, -13.824], [7.684, 2.107, -13.576], [3.516, 5.542, -13.496], [3.674, 11.553, -13.471], [7.859, 8.113, -13.382], [6.127, 4.372, -12.819], [2.594, 8.159, -12.63], [5.838, 0.731, -12.232], [1.747, 1.028, -12.19], [5.846, 6.752, -12.061], [1.416, 6.258, -11.8], [4.116, 3.668, -11.685], [3.956, 9.798, -11.387], [8.032, 9.902, -11.37], [6.007, 10.052, -9.849], [1.935, 9.977, -9.821], [6.002, 6.081, -9.592], [1.806, 5.96, -9.421], [6.054, 3.99, -8.617], [1.993, 11.999, -8.582], [5.978, 0.042, -8.574], [1.996, 3.866, -8.538], [6.026, 8.091, -8.414], [2.01, 8.034, -8.371], [7.992, 11.977, -7.187], [3.992, 11.973, -7.172], [4.025, 4.015, -7.152], [0.011, 4.018, -7.106], [4.016, 8.017, -6.95], [8.017, 8.03, -6.938], [4.009, 1.995, -5.703], [4.011, 5.978, -5.655], [4.004, 10.033, -5.633], [-0.008, 1.986, -5.695], [-0.001, 5.991, -5.637], [-0.002, 10.045, -5.631], [6.004, 10.006, -4.245], [6.004, 2.001, -4.245], [6.004, 6.004, -4.245], [2.001, 10.006, -4.245], [2.001, 2.001, -4.245], [2.001, 6.004, -4.245], [6.004, 12.007, -2.83], [6.004, 4.002, -2.83], [6.004, 8.005, -2.83], [2.001, 12.007, -2.83], [2.001, 4.002, -2.83], [2.001, 8.005, -2.83], [0.0, 8.005, -1.415], [0.0, 0.0, -1.415], [0.0, 4.002, -1.415], [4.002, 8.005, -1.415], [4.002, 0.0, -1.415], [4.002, 4.002, -1.415], [0.0, 10.006, 0.0], [0.0, 2.001, 0.0], [0.0, 6.004, 0.0], [4.002, 10.006, 0.0], [4.002, 2.001, 0.0], [4.002, 6.004, 0.0], [2.001, 6.004, 1.415], [2.001, 10.006, 1.415], [2.001, 2.001, 1.415], [6.004, 6.004, 1.415], [6.004, 10.006, 1.415], [6.004, 2.001, 1.415], [2.001, 8.005, 2.83], [2.001, 12.007, 2.83], [2.001, 4.002, 2.83], [6.004, 8.005, 2.83], [6.004, 12.007, 2.83], [6.004, 4.002, 2.83], [4.002, 4.002, 4.245], [4.002, 8.005, 4.245], [4.002, 0.0, 4.245], [8.005, 4.002, 4.245], [8.005, 8.005, 4.245], [8.005, 0.0, 4.245], [3.991, 5.996, 5.643], [3.992, 10.017, 5.669], [4.008, 1.991, 5.669], [-0.009, 6.0, 5.638], [0.0, 10.016, 5.662], [8.024, 1.996, 5.652], [5.999, 5.895, 7.06], [6.001, 10.018, 7.072], [1.979, 5.898, 7.066], [6.036, 2.08, 7.082], [1.99, 10.058, 7.101], [1.999, 2.066, 7.122], [1.965, 7.992, 8.418], [5.958, 7.974, 8.434], [6.051, 0.013, 8.496], [5.916, 3.993, 8.526], [2.093, 4.001, 8.546], [2.018, 0.027, 8.586], [8.007, 3.953, 9.71], [7.972, 7.937, 9.766], [3.934, 8.025, 9.816], [4.105, 0.074, 9.956], [7.988, 12.018, 10.011], [7.998, 5.974, 11.242], [4.116, 9.995, 11.231], [7.97, 9.824, 11.347], [3.878, 6.126, 11.324], [7.822, 2.064, 11.35], [3.984, 1.945, 11.544], [5.972, 5.91, 12.638], [5.812, 3.078, 13.108], [5.927, 9.396, 13.187], [1.901, 5.96, 13.246], [0.237, 8.419, 13.692], [4.268, 6.958, 13.742], [1.985, 0.005, 13.782], [4.212, 0.935, 13.797], [0.27, 2.264, 13.804], [3.812, 10.71, 13.793], [7.828, 4.495, 13.868], [3.958, 4.615, 13.861], [7.968, 10.672, 13.966], [2.355, 7.937, 14.502], [6.359, 7.434, 14.538], [2.381, 1.947, 14.589], [6.338, 1.35, 14.608], [5.887, 11.166, 14.72], [1.895, 4.111, 14.73], [5.93, 5.237, 14.764], [1.911, 10.093, 14.844], [0.511, 6.384, 15.493], [4.478, 8.942, 15.506], [4.532, 2.937, 15.595], [0.484, 0.402, 15.64], [3.446, 6.024, 15.974], [7.455, 9.277, 16.022], [3.416, 0.012, 16.054], [7.408, 3.27, 16.05], [1.959, 2.294, 16.772], [1.97, 8.28, 16.717], [5.96, 1.002, 16.77], [5.973, 7.018, 16.716], [1.537, 10.518, 16.957], [1.551, 4.526, 16.89], [5.549, 10.776, 16.9], [5.545, 4.794, 16.92], [7.971, 1.54, 17.727], [7.999, 7.517, 17.663], [3.971, 1.769, 17.702], [3.996, 7.772, 17.66], [3.574, 10.018, 17.821], [3.574, 4.025, 17.822], [7.563, 11.29, 17.832], [7.578, 5.277, 17.803], [2.082, 0.317, 18.567], [2.099, 6.318, 18.53], [6.071, 2.98, 18.56], [6.107, 8.982, 18.542], [5.099, -0.021, 19.07], [5.114, 5.986, 19.074], [1.09, 9.318, 19.08], [1.119, 3.317, 19.065], [3.613, 2.279, 19.819], [3.62, 8.286, 19.785], [7.608, 1.02, 19.834], [7.616, 7.012, 19.787], [3.204, 10.532, 19.962], [3.213, 4.526, 19.954], [7.208, 10.796, 19.96], [7.224, 4.752, 19.927], [1.635, 1.528, 20.732], [1.645, 7.518, 20.693], [5.619, 1.762, 20.755], [5.636, 7.788, 20.713], [5.238, 10.023, 20.834], [5.239, 3.998, 20.824], [1.236, 11.301, 20.86], [1.232, 5.28, 20.823], [3.721, 0.323, 21.681], [3.746, 6.33, 21.614], [7.725, 2.956, 21.646], [7.757, 8.998, 21.572]]}, "structure_relaxed_in_r2scan": {"lattice_angstrom": [[8.005, 0.0, 0.0], [0.0, 12.007, 0.0], [0.674, 3.9, 38.469]], "species": ["V", "V", "V", "V", "Co", "Co", "Co", "Co", "Si", "Si", "Si", "Si", "Si", "Co", "Si", "Co", "Co", "Si", "Si", "Co", "V", "V", "V", "V", "V", "V", "V", "V", "Be", "Be", "Te", "Te", "Te", "Te", "Te", "Te", "Te", "Be", "Be", "Be", "Be", "Te", "Te", "Te", "Te", "Te", "Te", "Be", "Be", "Be", "Be", "Be", "Be", "Te", "Te", "Te", "Te", "Te", "Te", "Be", "Be", "Be", "Be", "Be", "Be", "Te", "Te", "Te", "Te", "Te", "Te", "Be", "Be", "Be", "Be", "Be", "Be", "Te", "Te", "Te", "Te", "Te", "Te", "Be", "Be", "Be", "Be", "Be", "Be", "Te", "Te", "Te", "Te", "Te", "Te", "Be", "Be", "Be", "Be", "Be", "Be", "Te", "Te", "Te", "Te", "Te", "Te", "Be", "Be", "Be", "Be", "Be", "Be", "Te", "Te", "Te", "Te", "Te", "Te", "Be", "Be", "Be", "Be", "Be", "Te", "Te", "Te", "Te", "Te", "Te", "Be", "V", "V", "V", "Co", "Co", "Be", "Co", "Co", "Si", "Si", "Si", "Si", "Si", "Si", "Si", "Si", "Co", "Co", "Co", "Co", "V", "V", "V", "V", "V", "V", "V", "V", "Co", "Co", "Co", "Co", "Si", "Si", "Si", "Si", "Si", "Si", "Si", "Si", "Co", "Co", "Co", "Co", "V", "V", "V", "V", "V", "V", "V", "V", "Co", "Co", "Co", "Co", "Si", "Si", "Si", "Si", "Si", "Si", "Si", "Si", "Co", "Co", "Co", "Co", "V", "V", "V", "V"], "cartesian_positions_angstrom": [[6.072, 2.102, -16.423], [2.131, 11.376, -16.386], [6.048, 8.137, -16.326], [2.035, 5.414, -16.332], [0.558, 9.132, -15.644], [0.608, 3.065, -15.608], [4.598, 4.407, -15.582], [4.546, 10.392, -15.519], [4.219, 0.646, -15.566], [0.224, 0.791, -15.626], [4.204, 6.614, -15.537], [0.132, 6.926, -15.514], [6.68, 3.889, -14.77], [2.218, 7.443, -14.59], [2.601, 3.49, -14.656], [6.236, 0.151, -14.571], [2.212, 1.289, -14.602], [6.613, 9.919, -14.573], [2.455, 9.66, -14.528], [6.202, 6.145, -14.463], [0.852, 5.13, -14.137], [4.773, 2.405, -13.969], [4.661, 8.394, -14.013], [0.632, 11.184, -13.768], [7.636, 1.912, -13.624], [3.29, 5.468, -13.491], [3.658, 11.57, -13.465], [7.906, 8.108, -13.36], [5.67, 4.546, -13.006], [2.676, 7.992, -12.581], [5.762, 0.724, -12.174], [1.708, 1.04, -12.169], [5.843, 6.853, -12.099], [1.295, 6.24, -11.731], [3.968, 3.657, -11.661], [3.892, 9.809, -11.385], [8.008, 9.898, -11.343], [5.967, 10.054, -9.866], [1.907, 9.976, -9.795], [5.998, 6.083, -9.601], [1.766, 5.951, -9.375], [6.06, 3.988, -8.633], [1.989, 12.003, -8.572], [5.967, 0.034, -8.565], [2.007, 3.854, -8.517], [6.016, 8.095, -8.424], [2.005, 8.036, -8.361], [7.985, 11.982, -7.174], [3.988, 11.977, -7.154], [4.033, 4.019, -7.141], [0.007, 4.019, -7.1], [4.015, 8.014, -6.946], [8.004, 8.024, -6.937], [4.013, 1.997, -5.704], [4.014, 5.979, -5.655], [4.002, 10.033, -5.637], [-0.011, 1.991, -5.698], [-0.004, 5.988, -5.641], [-0.006, 10.043, -5.639], [6.004, 10.006, -4.245], [6.004, 2.001, -4.245], [6.004, 6.004, -4.245], [2.001, 10.006, -4.245], [2.001, 2.001, -4.245], [2.001, 6.004, -4.245], [6.004, 12.007, -2.83], [6.004, 4.002, -2.83], [6.004, 8.005, -2.83], [2.001, 12.007, -2.83], [2.001, 4.002, -2.83], [2.001, 8.005, -2.83], [0.0, 8.005, -1.415], [0.0, 0.0, -1.415], [0.0, 4.002, -1.415], [4.002, 8.005, -1.415], [4.002, 0.0, -1.415], [4.002, 4.002, -1.415], [0.0, 10.006, 0.0], [0.0, 2.001, 0.0], [0.0, 6.004, 0.0], [4.002, 10.006, 0.0], [4.002, 2.001, 0.0], [4.002, 6.004, 0.0], [2.001, 6.004, 1.415], [2.001, 10.006, 1.415], [2.001, 2.001, 1.415], [6.004, 6.004, 1.415], [6.004, 10.006, 1.415], [6.004, 2.001, 1.415], [2.001, 8.005, 2.83], [2.001, 12.007, 2.83], [2.001, 4.002, 2.83], [6.004, 8.005, 2.83], [6.004, 12.007, 2.83], [6.004, 4.002, 2.83], [4.002, 4.002, 4.245], [4.002, 8.005, 4.245], [4.002, 0.0, 4.245], [8.005, 4.002, 4.245], [8.005, 8.005, 4.245], [8.005, 0.0, 4.245], [3.997, 5.996, 5.646], [3.996, 10.019, 5.672], [4.013, 1.991, 5.675], [-0.004, 6.0, 5.645], [0.002, 10.017, 5.666], [8.03, 1.996, 5.661], [6.002, 5.901, 7.051], [6.005, 10.014, 7.069], [1.989, 5.907, 7.056], [6.04, 2.073, 7.076], [1.994, 10.054, 7.091], [2.011, 2.06, 7.114], [1.975, 7.998, 8.422], [5.964, 7.972, 8.439], [6.058, 0.01, 8.5], [5.94, 3.994, 8.519], [2.102, 4.003, 8.535], [2.027, 0.022, 8.591], [8.024, 3.993, 9.694], [7.978, 7.928, 9.754], [3.943, 7.988, 9.811], [4.109, 0.004, 9.932], [7.997, 12.036, 9.99], [8.023, 5.972, 11.217], [4.085, 9.96, 11.241], [7.963, 9.821, 11.371], [3.885, 6.066, 11.303], [7.887, 2.114, 11.306], [4.114, 1.889, 11.55], [6.013, 5.966, 12.623], [5.872, 3.07, 13.14], [5.942, 9.386, 13.21], [1.928, 5.986, 13.231], [0.273, 8.423, 13.715], [4.294, 6.946, 13.703], [2.047, -0.002, 13.744], [4.297, 0.944, 13.809], [0.316, 2.251, 13.736], [3.858, 10.689, 13.79], [7.924, 4.519, 13.868], [3.984, 4.649, 13.889], [7.994, 10.677, 13.964], [2.394, 7.956, 14.488], [6.389, 7.44, 14.528], [2.418, 1.93, 14.581], [6.436, 1.335, 14.605], [5.924, 11.19, 14.731], [1.973, 4.087, 14.748], [5.985, 5.241, 14.718], [1.936, 10.112, 14.842], [0.541, 6.398, 15.47], [4.515, 8.943, 15.494], [4.586, 2.917, 15.535], [0.557, 0.411, 15.632], [3.429, 6.038, 15.971], [7.433, 9.296, 16.02], [3.392, 0.006, 16.038], [7.418, 3.289, 16.019], [1.94, 2.299, 16.76], [1.948, 8.296, 16.701], [5.943, 1.012, 16.755], [5.951, 7.014, 16.694], [1.518, 10.517, 16.955], [1.53, 4.532, 16.875], [5.525, 10.786, 16.891], [5.529, 4.795, 16.876], [7.949, 1.551, 17.712], [7.97, 7.524, 17.647], [3.957, 1.781, 17.676], [3.976, 7.79, 17.648], [3.558, 10.024, 17.824], [3.56, 4.028, 17.804], [7.547, 11.306, 17.825], [7.555, 5.287, 17.793], [2.066, 0.326, 18.549], [2.07, 6.336, 18.504], [6.046, 2.992, 18.544], [6.076, 8.985, 18.53], [5.074, -0.015, 19.055], [5.101, 5.997, 19.043], [1.078, 9.325, 19.084], [1.099, 3.333, 19.048], [3.587, 2.291, 19.801], [3.588, 8.291, 19.778], [7.569, 1.02, 19.812], [7.593, 7.025, 19.776], [3.181, 10.539, 19.954], [3.192, 4.539, 19.921], [7.176, 10.797, 19.946], [7.182, 4.764, 19.913], [1.597, 1.54, 20.699], [1.616, 7.528, 20.703], [5.585, 1.768, 20.746], [5.6, 7.79, 20.713], [5.213, 10.018, 20.842], [5.211, 3.996, 20.828], [1.203, 11.306, 20.854], [1.203, 5.3, 20.788], [3.68, 0.338, 21.646], [3.723, 6.316, 21.582], [7.681, 2.956, 21.62], [7.698, 9.006, 21.57]]}}], "notes_on_the_results": {"notes": ["in cell 1 the two interfaces together are rich in the semiconductor's anions, as the search could choose among a face's endings and add atoms; a real contact with fewer to draw on could have another barrier", "the search could add or remove atoms at the chemical potentials given, as if from a reservoir, and the interface energy includes what that gained; had the two crystals been their only source, with pure elements left over, the same cells would give 2.29 J/m², or less if those elements reacted in turn"]}, "run_times": ["structure search with the learned potential PET-MAD, 4 runs (178 to 250 atoms): 1,027 to 1,293 s each on 16 vCPUs (AMD EPYC).", "r²SCAN relaxation in our DFT code (203 atoms): 541 s on 16 vCPUs (AMD EPYC).", "r²SCAN single point in our DFT code (203 atoms): 303 s on 60 vCPUs (AMD EPYC)."]}